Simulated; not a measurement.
{"formula": "Mn", "space_group": "P4_132", "property": "optical response and colour of a metal", "method": {"name": "r²SCAN", "program": "dft", "known_error": "In our tests on 21 metals, its reflectance near 633 nm missed the measured one by 4 percentage points in the median, but by 19 to 28 in copper, TiN and AuAl₂, and in an earlier test by 38 in VN."}, "notes": ["The spectrum is that of independent particles, without local fields or spin–orbit coupling. The free electrons' damping isn't calculated, but taken as 0.1 eV. The transitions between bands are smeared by 0.1 eV, and their lifetimes, which would smooth peaks and dips, are left out.", "A reflectance is a flat surface's at normal incidence, and the colour is that of its mirror reflection in daylight. They and ε are means over polarisations. The film is free-standing and has that mean ε, and the sunlight is AM1.5G. The sphere is far smaller than the wavelength, and a value for a range is a mean over photon energy.", "These are the figures of the magnetic order that is given, and can change much with that order. The plasma energy and colour can be far off if the moments are false. Its magnetic order, with its orbitals, has less symmetry than the structure, and so adds to any difference between polarisations. Domains, or warmth, would average that part out.", "The lowest plasmon is taken as the first energy at which ε₁ rises through zero with an ε₂ under 2, or under 5 if that zero is sharp. The strongest peak of energy loss can lie far higher. Over 8 eV ε₁ often grazes zero, so the plasmon can be many eV wide, and another zero could have counted. Its energy hasn't been tested against measurement.", "The remaining notes are on the crystal's structure and ground state.", "A real form can lie above another if it is made at high pressure or temperature. DFT can also misrank two forms, as r²SCAN puts rutile above anatase, and hcp Co above bcc.", "r²SCAN can give a metal moments that are too large, or that the real one lacks, and can choose the wrong order.", "r²SCAN's large moments on Mn made several metals' volumes over 5% too large in our tests."], "caution": "The crystal's structure or ground state is in some doubt; see the notes after the results.", "structure": {"cell": {"a": 6.586}, "sites": [["Mn", "8c", 0.0594, 0.0594, 0.0594], ["Mn", "12d", 0.125, 0.1975, 0.4475]], "relaxed_in": "r²SCAN", "starting_structure": "a measured one from the Crystallography Open Database"}, "values": {"unscreened_plasma_energy_of_free_electrons_eV": 0.94, "polarisation_of_plasmon_and_onset": "in the direction in which the crystal conducts best", "lowest_plasmon_eV": 12.53, "interband_onset_eV": null, "reflectance_percent": {"450 nm": 49, "550 nm": 52, "633 nm": 54, "650 nm": 54}, "permittivity_at_633_nm": {"ε1": 2.8, "ε2": 23}, "interband_ε2": {"0.5 eV": 61, "0.75 eV": 49, "1 eV": 40, "1.25 eV": 33, "1.5 eV": 29, "2 eV": 23, "3 eV": 15, "5 eV": 9.0}, "colour_CIELAB": {"L*": 78, "a*": 1, "b*": 3, "C*": 3}, "sunlight_absorbed_by_an_opaque_piece_percent": 45, "daylight_through_a_10_nm_film_percent": 22, "width_of_hyperbolic_range_eV": null, "absorption_of_a_small_sphere_in_water_um2_per_um3": {"400 to 700 nm": 14, "700 to 1350 nm": 4.4}, "mean_interband_ε2_from_800_to_2500_nm": 41}, "ground_state": {"method": "r²SCAN", "program": "dft", "energy_above_hull_meV_per_atom": 21, "magnetic_order": "antiferromagnetic"}, "notes_on_the_results": {"notes": ["The free electrons' plasma energy is 0.94 eV (1.2 along b, 0.8 along c and 0.8 along a). The plasmon is given for light polarised in the direction in which the crystal conducts best. That polarisation's ε₁ first rises through zero at 2.49 eV, but with an ε₂ of 15 that is too damped to count as a plasmon. The lowest zero that is sharp, or has little loss, is the plasmon at 12.53 eV.", "Up to 8 eV, the mean ε₂ of the transitions between bands has a local peak of 62 at 0.5 eV. For light polarised in the direction in which the crystal conducts best, the ε₂ of the transitions between bands is already over 1 at 0.3 eV, the lowest energy that is looked at, so no onset is given. A clear window, in which it stays under 1 just above the plasmon, is looked for only where the plasmon lies under 5 eV.", "At 633 nm, depending on the polarisation, the reflectance runs from 53 to 56%, a contrast of 3 points.", "The absorption of a small sphere of it in water has no strong, clear peak between 0.5 and 5 eV, but rises to 60 μm² per μm³ by 5 eV. The sphere's plasmon needs ε₁ near −3.5 and a small ε₂.", "From 3.00 eV to 3.86 eV, ε₁ is negative for one polarisation and positive for another, and that is the widest of several such stretches. But to count as hyperbolic it has to be larger in size than ε₂ in both, and no such range is 0.05 eV wide. Within that stretch it comes nearest at 3.40 eV, where ε is −1.6 + 14i at 45° from a and 3.1 + 15i along b.", "The order of its spins splits polarisations that the structure makes alike, so its contrast between polarisations and any hyperbolic range may owe something to that order, and aren't given as values.", "The remaining notes are on the crystal's structure and ground state.", "Its volume ends 13% larger than in the measured structure from which it began, which is beyond the usual error.", "The crystal lies 21 meV per atom above another structure of this formula, in space group Im-3m.", "A non-collinear magnetic order, of which none was calculated, is likely to be lower.", "In its magnetic order, a distortion strains the crystal by up to 0.9% and shifts atoms by up to 0.04 Å, which is averaged out in the structure that is given."]}, "run_times": {"this_property": ["r²SCAN single point with independent-particle optics (20 atoms, 320 k-points, 188 empty bands, spin-polarised): 3.0 h on 16 vCPUs (AMD EPYC)."]}}